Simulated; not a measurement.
{"material": "amorphous As₁₃Se₈₇", "family": "infrared chalcogenide glasses", "design": {"base": "Se", "second": "As", "second_percent": 13, "third": null, "third_percent": 0, "fourth": null, "fourth_percent": 0}, "nominal_atomic_percent": {"As": 13.0, "Se": 87.0}, "method": "One cell of this glass, which learned potentials quenched from the melt and DFT then relaxed. One cell's values scatter about the glass's. The melts were cooled under a load, which was chosen to bring six trial glasses near their measured densities. So fast a quench leaves more disorder than a real glass has, and the composition may really crystallise or unmix. VASP then calculated the cells in r²SCAN+rVV10 at one k-point, without spin. A cell counts as relaxed if no force is over 0.15 eV/Å. A learned potential proposes how the ions follow a strain or a field, and directions in which it slides are pinned. That can leave one cell's modulus a fifth too high. The moduli are Voigt's averages, an upper bound. Neighbours are counted within 0.4 Å of the sum of their covalent radii but not across four-membered rings, and their means are over the atoms. The mean bond length averages each kind of bond's median. The formation energy is from the elements' crystals and molecules, whose runs had their own cutoff and k-meshes, with no correction. The electrons' responses are plain r²SCAN's. The spectrum is of independent electrons on a finer mesh, with the empty bands raised by HSE06's shift. Tauc's line is fitted where α is 100,000 to 400,000 per cm. The index is at 1550 nm, from that spectrum alone. The index leaves out the defects' absorption, below the Tauc gap or under 0.25 eV in r²SCAN. A nearly gapless cell's index can be a fifth from the others'.", "check_against_measurements": {"summary": "Against measurements on chalcogenide films and glasses, this method's mean error, and its root-mean-square error in a change, were: density 3% low and 4% (32 cases, and 1 with no value); Young's modulus 14% low and 20% (32 cases); index 7% high and 11% (18 cases); dielectric constant κ 4% high and 24% (8 cases, and 2 with no value); Tauc gap 22% low and 29% (27 cases). Over amorphous materials of all sorts, they were 1% high and 2% for 50 bond lengths, and 1% high and 13% for 53 coordination numbers. Between like materials the Tauc gap did no better than predicting no change. There were too few cases to judge dielectric constant κ. No formation energy or thermal conductivity was compared.", "properties": {"density": {"bar": "met", "least_change_taken_as_resolved": "10%"}, "Young's modulus": {"bar": "missed, with an error in a change of 20%, against a bar of 13% and 44% for predicting no change", "least_change_taken_as_resolved": "22%"}, "refractive index": {"bar": "missed, with an error in a change of 11%, against a bar of 3.5% and 22% for predicting no change", "least_change_taken_as_resolved": "13%"}, "mean bond length": {"bar": "missed, with an error in a change of 2.7% among films, against a bar of 2% and 22% for predicting no change", "least_change_taken_as_resolved": "4%"}, "mean coordination number": {"bar": "missed, with an error in a change of 13% (15% among films), against a bar of 10% and 69% for predicting no change", "least_change_taken_as_resolved": "17%"}}, "failed": {"Tauc gap, between like materials": "an error in a change of 29%, against a bar of 9% and 24% for predicting no change"}}, "atoms_in_the_cell": {"As": 12, "Se": 85}, "density_g_per_cm3": 4.194, "youngs_modulus_gpa": 10.384, "mean_coordination": 2.124, "mean_bond_length_angstrom": 2.376, "formation_energy_ev_per_atom": 0.052, "bulk_modulus_gpa": 9.617, "shear_modulus_gpa": 3.933, "failures": [], "structure_from_the_learned_potential": {"cubic_cell_side_angstrom": 14.385, "positions_angstrom": {"As": [[5.314, 11.197, 3.65], [7.875, 5.174, 1.765], [13.467, 12.934, 1.97], [2.438, 13.067, 2.893], [12.613, 10.249, 12.556], [12.205, 4.113, 4.748], [5.062, 13.243, 7.788], [2.185, 11.916, 11.754], [12.098, 1.948, 8.462], [3.128, 8.857, 12.876], [6.601, 11.617, 10.842], [11.142, 4.023, 12.323]], "Se": [[8.659, 8.165, 7.102], [14.006, 9.844, 10.641], [2.251, 12.899, 9.566], [5.52, 2.533, 9.435], [2.954, 2.124, 3.955], [1.754, 6.325, 2.718], [3.504, 11.959, 6.445], [4.702, 0.533, 3.896], [11.379, 0.414, 6.752], [12.923, 0.05, 9.744], [1.68, 13.431, 6.192], [9.926, 12.962, 11.695], [6.505, 8.883, 13.381], [3.284, 1.989, 8.58], [10.069, 8.924, 14.229], [7.28, 6.826, 10.209], [5.508, 2.897, 0.978], [14.035, 2.911, 5.781], [8.055, 7.428, 2.703], [1.001, 7.718, 12.743], [13.59, 4.244, 1.529], [10.334, 2.392, 1.633], [6.984, 13.589, 6.27], [5.53, 4.283, 7.919], [4.323, 14.067, 1.713], [4.899, 6.876, 9.947], [13.267, 1.278, 11.775], [12.697, 11.991, 5.766], [3.123, 2.783, 12.604], [12.996, 6.388, 5.07], [5.495, 5.177, 1.609], [7.7, 11.011, 3.681], [9.6, 6.767, 4.305], [10.633, 5.465, 14.188], [10.932, 8.617, 12.073], [10.375, 9.687, 6.683], [5.79, 11.124, 8.626], [9.274, 2.5, 5.666], [7.634, 11.331, 6.003], [12.373, 10.75, 9.222], [12.208, 8.807, 7.817], [11.744, 7.169, 3.26], [9.543, 13.159, 1.513], [14.163, 4.122, 10.251], [1.379, 3.447, 1.272], [7.881, 14.01, 0.111], [1.57, 6.667, 8.123], [5.395, 8.574, 1.047], [4.866, 10.882, 1.314], [5.457, 2.924, 13.045], [1.659, 8.767, 2.574], [0.003, 12.175, 7.382], [3.356, 10.029, 10.789], [9.997, 0.55, 3.036], [12.321, 13.393, 14.297], [3.942, 13.135, 12.898], [5.594, 13.752, 11.365], [4.135, 6.74, 12.16], [1.936, 0.858, 10.006], [13.686, 10.354, 4.301], [8.542, 12.618, 9.843], [14.018, 9.038, 14.123], [3.133, 5.845, 4.509], [1.152, 0.775, 3.136], [8.188, 8.777, 9.412], [13.839, 5.931, 8.726], [13.386, 4.914, 12.309], [5.589, 3.114, 5.842], [13.28, 0.745, 5.263], [2.288, 4.603, 13.757], [8.238, 10.354, 13.936], [14.341, 14.149, 13.151], [7.517, 3.786, 4.711], [8.301, 5.502, 13.816], [12.378, 10.82, 2.427], [9.172, 0.524, 12.762], [10.381, 5.375, 10.455], [1.999, 5.04, 6.398], [1.177, 12.119, 1.057], [12.494, 2.235, 0.742], [2.533, 9.435, 4.611], [4.833, 8.991, 4.456], [10.645, 4.155, 6.62], [8.892, 3.754, 9.544], [10.074, 1.748, 9.781]]}}, "structure_relaxed_by_dft": {"cubic_cell_side_angstrom": 14.445, "positions_angstrom": {"As": [[4.815, 11.024, 3.326], [7.836, 5.161, 1.82], [13.462, 13.111, 1.875], [2.382, 13.245, 2.672], [12.652, 10.393, 12.714], [12.193, 4.37, 4.669], [5.41, 13.265, 7.549], [2.507, 11.694, 11.645], [12.396, 2.023, 8.406], [2.989, 8.608, 12.526], [6.918, 11.539, 10.476], [10.998, 3.998, 12.521]], "Se": [[8.698, 7.972, 7.372], [13.964, 10.143, 10.689], [2.566, 12.892, 9.591], [5.833, 2.445, 9.68], [3.112, 2.016, 3.888], [2.448, 5.584, 4.373], [3.694, 12.278, 6.169], [4.944, 0.414, 3.525], [11.803, 0.597, 6.553], [13.229, 0.145, 9.683], [1.94, 13.873, 6.156], [10.09, 12.905, 11.646], [6.338, 8.799, 13.208], [3.456, 1.996, 9.142], [9.871, 9.153, 14.251], [7.296, 6.614, 10.324], [5.595, 2.687, 1.038], [14.216, 3.355, 5.53], [7.839, 7.409, 2.794], [0.768, 7.647, 12.529], [13.22, 4.624, 1.45], [10.37, 2.369, 1.659], [7.232, 13.745, 5.913], [5.567, 3.968, 7.959], [4.393, 13.96, 1.462], [4.962, 6.67, 9.788], [13.483, 1.457, 11.689], [13.009, 12.286, 5.564], [2.742, 2.707, 13.205], [12.871, 6.676, 4.964], [5.459, 4.86, 1.913], [7.15, 11.373, 2.845], [9.331, 6.707, 4.439], [10.432, 5.626, 14.219], [10.939, 8.806, 12.185], [10.157, 9.651, 6.737], [6.109, 11.09, 8.235], [9.45, 2.566, 5.741], [7.95, 11.697, 5.043], [12.539, 11.006, 9.058], [12.293, 9.139, 7.562], [11.361, 7.429, 3.359], [9.755, 13.204, 1.547], [13.917, 4.348, 10.339], [1.104, 4.473, 1.684], [8.086, 13.973, 0.08], [0.786, 7.371, 8.836], [5.275, 8.171, 0.761], [3.98, 10.065, 1.268], [5.085, 2.945, 13.219], [1.853, 7.788, 3.388], [0.247, 12.484, 7.159], [3.32, 9.745, 10.443], [10.106, 0.562, 3.097], [12.325, 13.752, 14.271], [4.509, 12.502, 12.816], [5.829, 13.562, 11.216], [3.972, 6.451, 11.882], [2.318, 0.636, 10.551], [13.817, 10.54, 4.073], [8.872, 12.674, 9.656], [14.22, 9.104, 14.077], [3.505, 6.154, 6.312], [1.466, 1.059, 2.519], [8.261, 8.612, 9.679], [13.173, 6.197, 9.064], [13.301, 4.803, 12.563], [5.794, 2.632, 5.993], [13.62, 1.144, 5.037], [2.014, 4.814, 13.968], [7.932, 10.399, 13.786], [14.415, 14.371, 13.157], [7.527, 3.669, 4.836], [8.094, 5.53, 13.909], [12.332, 11.001, 2.34], [9.323, 0.403, 12.735], [10.303, 5.314, 10.594], [2.177, 5.587, 8.196], [1.062, 12.267, 0.903], [12.562, 2.362, 0.795], [2.584, 9.185, 5.033], [4.94, 9.132, 4.812], [10.763, 4.287, 6.663], [9.006, 3.654, 9.499], [10.32, 1.725, 9.643]]}}, "run_times": ["melt and quench on a learned NEP in LAMMPS, and an anneal on PET-MAD-S 1.6, 6 runs (97 to 104 atoms): 634 to 1,070 s each on 4 vCPUs (AMD EPYC, Intel Xeon).", "r²SCAN+rVV10 relaxation in VASP, 6 runs (97 to 104 atoms): 883 to 2,355 s each on 16 vCPUs (AMD EPYC, Intel Xeon).", "r²SCAN response to a field in VASP, 4 runs (97 to 104 atoms): 2,349 to 4,725 s each on 16 vCPUs (AMD EPYC, Intel Xeon).", "r²SCAN+rVV10 force constants in VASP, 4 runs (97 to 104 atoms): 482 to 863 s each on 16 vCPUs (AMD EPYC, Intel Xeon).", "r²SCAN+rVV10 elastic constants in VASP, 6 runs (97 to 104 atoms): 989 to 1,861 s each on 16 vCPUs (AMD EPYC, Intel Xeon).", "HSE06 levels in VASP, 4 runs (97 to 104 atoms): 158 to 245 s each on 16 vCPUs (AMD EPYC).", "r²SCAN optical spectrum in VASP, 4 runs (97 to 104 atoms): 459 to 831 s each on 16 vCPUs (AMD EPYC, Intel Xeon)."]}